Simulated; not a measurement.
{"subject": "A step of wet etching: the W–O bond of WO₂(OH)–OWO₂OH, attacked in water by F⁻, with 3 further water molecules", "context": "The cluster is a free molecule that stands for one site of WO₃, as on the metal in an oxidising bath, with no lattice to hold it. A metal starts with at most four neighbours here, fewer than it has in many solids, and so may react far more easily than its film. Its levels include its uptake of water, which is taken to be fast, so they aren't like for like with a nonmetal's. It can take up only the case's own few waters, which it shares with any second metal, so it may still have too few. The etchant is met in ammonium fluoride and buffered HF. Clusters and etchants are crossed systematically, so this needn't be a workable etch, and one step's rate isn't a film's etch rate.", "cluster_smiles": "[O]=[W](=[O])([OH])[O:2][W:1](=[O])(=[O])[OH]", "etchant_smiles": "[F-:3]", "numbered_atoms": "1 is the centre, 2 leaves it, and 3 or an atom like it attacks. Protons on N, O, S and halogens are free to move, so the names are of the starting forms.", "total_charge": -1, "method": {"search": "A learned potential (OrbMol-v2), with a correction for the solvent that we fitted to DFT, searched at random for the complexes, intermediates and saddles, with protons passing directly or by way of the other molecules. It kept only paths on which the named etchant breaks the named bond, though a water may bind the centre too, and which leave the cluster's other bonds whole. So an attack by another of the molecules, on another bond or on a capping group may be faster. It also left out structures with a further bridge to a metal, which can be much lower. Most of that search ran on a quicker network that we taught to copy the potential, which then refined the lowest. A second search tried more of the waters on each metal, and other ways of sharing them and their protons, at the minima and saddles of the likelier paths, and a third did so again at those that then seemed to decide the barrier. DFT converged those that seemed clearly lower, and ωB97M-V chose among them. B3LYP-D4 binds each of a metal's ligands about 10 kJ/mol more weakly than ωB97M-V. That, and its liking for H₃O⁺, were then allowed for in choosing those forms, the paths and the side wells. All structures are closed shells, so no path by way of radicals, or of the solid's own electrons and holes, was searched.", "structures_and_vibrations": "B3LYP-D4 in PySCF, in a C-PCM continuum of water with SMD's radii (but at least 2 Å for metals), then converged the lowest candidates, followed each saddle downhill to both its ends by relaxations in short steps, and gave the vibrations, by differences of its forces. Its basis is def2-SVP on H to F, and def2-TZVP on heavier atoms without the main groups' f functions, with diffuse functions on N, chalcogens and halogens. Every structure, vibration and energy here is from DFT or beyond. ", "energies": "Final energies are single points by PySCF, in the def2-TZVPD basis with density fitting, in SMD's continuum of water at 25 °C, with SMD18's radii for Br and I and at least 2 Å for each metal. Elements past Kr have def2's scalar-relativistic core potentials, and there is no other relativity, no spin–orbit coupling and no counterpoise correction. The second continuum is C-PCM, with 1.2 times the van der Waals radii (1.32 Å for H, and at least 2.4 Å for metals) and no surface tensions. The values in a vacuum are on the same structures. There most ions with two or more negative charges don't bind their last electrons, which only the basis holds in. CCSD(T) is a composite estimate of its basis limit in a vacuum, with ωB97M-V's solvation energy added: Hartree–Fock in quadruple zeta, MP2's correlation extrapolated from triple and quadruple zeta (both by PySCF), and Psi4's DLPNO-CCSD(T) less its local MP2 in triple zeta, with its normal cut-offs, but for a tight one on pairs and looser ones on triples. The bases are jun-cc-pV(n+d)Z for H, B to F and Al to Cl, cc-pwCVnZ for the d block, and aug-cc-pwCVnZ less its highest diffuse shell for the heavier p block, with core potentials from Cu on. The d block's outer cores and the heavier p block's d shells are correlated, and other cores are frozen. On 14 small reactions of ours, the local approximation was 0.014 eV (0.6% of their mean size) from canonical CCSD(T) on average, and at most 0.04 eV (3%), and bound every complex a little too weakly.", "charges_and_bond_orders": "Charges, Wiberg's bond orders (both in intrinsic atomic orbitals) and frontier levels are ωB97M-V's in SMD. Atoms are numbered by their lines in that point's own structure, and angles are in degrees.", "free_energies": "A free energy adds to each method's energy the zero-point and thermal terms of a rigid rotor and harmonic oscillator, with Grimme's free-rotor entropy for soft modes, at 1 mol/L. Each state is the lowest arrangement that was found for it, with no symmetry number or entropy of conformers, so values are for one bond. Changes of conformer and of hydrogen bonds, the moves of protons away from an intermediate's centre or within the reactants' and products' complexes, and a metal's uptake of water are all taken to be fast.", "barriers_and_rates": "The barrier is the largest rise in free energy along the path, from the separate reactants, their complex, or any intermediate that is reached before that rise's top. B3LYP-D4, with estimated thermal terms, judges which minima off the path are so reached. But where such a minimum seemed deep enough to raise the barrier, and its way in lay within about 30 kJ/mol of that top, ωB97M-V at 25 °C settles it for all methods. Every method's barrier is along the path that is lowest by ωB97M-V, which needn't be its own lowest. Rates are Eyring's, with no tunnelling or recrossing. The continuum is that of pure water at 25 °C at every temperature, which is a rough stand-in for a hot or concentrated bath, and its own entropy is counted in the energy. Bringing molecules together costs a gas's entropy here, so a barrier from the separate reactants probably grows too fast with temperature, by roughly 15 kJ/mol in 100 K, and these rates give no reliable activation energy."}, "known_errors": "These calculations missed their check against measurements, in every method. On 31 measured rates of molecules in water, ωB97M-V's barriers are 13 kJ/mol (17%) off on average, which is over a hundredfold in rate. It orders 49 of 53 clearly different pairs of molecules' rates rightly, but its differences are about as far off as the measured ones are large. Against 19 etch rates of Si, Ge and their compounds, each taken as one site's barrier, it's 27 kJ/mol (30%) off, and orders only 16 of 21 clear pairs rightly, so it doesn't predict selectivities. Its 22 activation energies are 30 kJ/mol (51%) too low on average. No molecule tested an oxidation, fluoride's attack on Si, or any bond of Si or Ge but Si–O, and nothing tested HfO₂, ZrO₂, a low-k film or any III–V compound but AlN. For metals, ωB97M-V's barriers are 15 kJ/mol (29%) too low on average for eight exchanges on dissolved Al and Ga. Against nine etch rates of metals' oxides they are 44 (54%) too low, and order only 8 of 14 clear pairs rightly. In our own tests, three new searches in place of the one, with an earlier and less thorough way of following them up, moved 102 barriers by 4 kJ/mol (6%) on average, 13 of them by over 10, and by at most 26. Converging and vibrating the structures again in a triple-zeta basis on every atom moved 21 smaller cases' barriers by 1.2 kJ/mol (1.4%) on average, and by at most 4. The forces leave out the grid's response. Adding it, on a finer grid, moved 34 structures' free energies by 0.3 kJ/mol on average (0.4% of a typical barrier), and by at most 3.", "separate_reactants": {"about": "The zero of every level is the cluster alone at 1 mol/L, and the etchant together with its waters at 1 mol/L, each in the continuum. Its metal has taken up no more water there, so the other levels include any that it then binds.", "cluster": {"centre": "W6", "centre's_charge": 2.16, "centre's_neighbours": [{"atoms": "W6–O5", "group": "O(W), which leaves", "length_ang": 1.892, "bond_order": 0.8, "charge": -0.81, "hydrogen_bonds_accepted": 0}, {"atoms": "W6–O7", "group": "OH", "length_ang": 1.877, "bond_order": 0.91, "charge": -0.78, "hydrogen_bonds_accepted": 0, "angle_from_the_leaving_atom": 113}, {"atoms": "W6–O8", "group": "O", "length_ang": 1.726, "bond_order": 1.68, "charge": -0.71, "hydrogen_bonds_accepted": 0, "angle_from_the_leaving_atom": 110}, {"atoms": "W6–O9", "group": "O", "length_ang": 1.725, "bond_order": 1.69, "charge": -0.71, "hydrogen_bonds_accepted": 0, "angle_from_the_leaving_atom": 109}], "highest_filled_eV": -11.31, "lowest_empty_eV": 0.129, "imaginary_modes_counted_as_real_per_cm": ["20i"]}, "etchant_with_its_waters": {"molecules": "F⁻ + 3 H₂O", "highest_filled_eV": -11.043, "imaginary_modes_counted_as_real_per_cm": ["44i"]}}, "mechanism": "binding first: the metal takes a new group, beside its waters or in place of one, and the bond breaks afterwards", "lowest_path_found": [{"point": "the reactants' complex", "molecules": "W₂H₅O₉⁻ + HF + H₂O", "free_energy_at_25_C_kJ_per_mol": {"ωB97M-V": -46.4, "PBE0-D3(BJ)": -45.6, "r²SCAN-D4": -58.2, "LC-ωPBE-D3(BJ)": -43.6, "CCSD(T)": -41.0, "ωB97M-V in C-PCM": -89.0}, "energy_without_thermal_terms_by_ωB97M-V_kJ_per_mol": -134.2, "centre": "W6", "centre's_charge": 2.09, "centre's_neighbours": [{"atoms": "W6–O5", "group": "O(W), which leaves", "length_ang": 1.87, "bond_order": 0.88, "charge": -0.84, "hydrogen_bonds_accepted": 0}, {"atoms": "W6–O7", "group": "O", "length_ang": 1.801, "bond_order": 1.23, "charge": -0.83, "hydrogen_bonds_accepted": 1, "angle_from_the_leaving_atom": 111}, {"atoms": "W6–O8", "group": "O", "length_ang": 1.754, "bond_order": 1.53, "charge": -0.82, "hydrogen_bonds_accepted": 0, "angle_from_the_leaving_atom": 110}, {"atoms": "W6–O9", "group": "O", "length_ang": 1.759, "bond_order": 1.47, "charge": -0.83, "hydrogen_bonds_accepted": 1, "angle_from_the_leaving_atom": 108}]}, {"point": "saddle 1", "what": "Between the two ends of its descents, W6–F10 forms.", "unstable_mode_per_cm": "106i", "that_mode_mostly_changes": ["W6–F10"], "free_energy_at_25_C_kJ_per_mol": {"ωB97M-V": -37.4, "PBE0-D3(BJ)": -29.7, "r²SCAN-D4": -48.1, "LC-ωPBE-D3(BJ)": -34.8, "CCSD(T)": -25.6, "ωB97M-V in C-PCM": -87.2}, "energy_without_thermal_terms_by_ωB97M-V_kJ_per_mol": -128.2, "centre": "W6", "centre's_charge": 2.11, "centre's_neighbours": [{"atoms": "W6–O5", "group": "O(W), which leaves", "length_ang": 1.844, "bond_order": 0.96, "charge": -0.82, "hydrogen_bonds_accepted": 0}, {"atoms": "W6–O7", "group": "O", "length_ang": 1.735, "bond_order": 1.64, "charge": -0.74, "hydrogen_bonds_accepted": 0, "angle_from_the_leaving_atom": 108}, {"atoms": "W6–O8", "group": "O", "length_ang": 1.739, "bond_order": 1.59, "charge": -0.78, "hydrogen_bonds_accepted": 0, "angle_from_the_leaving_atom": 110}, {"atoms": "W6–O9", "group": "OH", "length_ang": 1.891, "bond_order": 0.88, "charge": -0.82, "hydrogen_bonds_accepted": 0, "angle_from_the_leaving_atom": 114}, {"atoms": "W6–F10", "group": "F", "length_ang": 2.9, "bond_order": 0.05, "charge": -0.68, "hydrogen_bonds_accepted": 3, "angle_from_the_leaving_atom": 79}]}, {"point": "intermediate 1", "what": "an intermediate with the bond whole, and a new group other than water on the metal", "molecules": "W₂H₄O₈F⁻ + 2 H₂O", "free_energy_at_25_C_kJ_per_mol": {"ωB97M-V": -75.3, "PBE0-D3(BJ)": -71.4, "r²SCAN-D4": -85.4, "LC-ωPBE-D3(BJ)": -72.2, "CCSD(T)": -72.3, "ωB97M-V in C-PCM": -119.3}, "energy_without_thermal_terms_by_ωB97M-V_kJ_per_mol": -169.4, "centre": "W6", "centre's_charge": 2.1, "centre's_neighbours": [{"atoms": "W6–O5", "group": "O(W), which leaves", "length_ang": 1.924, "bond_order": 0.73, "charge": -0.84, "hydrogen_bonds_accepted": 0}, {"atoms": "W6–O7", "group": "O", "length_ang": 1.737, "bond_order": 1.67, "charge": -0.72, "hydrogen_bonds_accepted": 0, "angle_from_the_leaving_atom": 98}, {"atoms": "W6–O8", "group": "O", "length_ang": 1.733, "bond_order": 1.68, "charge": -0.71, "hydrogen_bonds_accepted": 0, "angle_from_the_leaving_atom": 100}, {"atoms": "W6–O9", "group": "OH₂", "length_ang": 2.31, "bond_order": 0.23, "charge": -0.75, "hydrogen_bonds_accepted": 0, "angle_from_the_leaving_atom": 80}, {"atoms": "W6–F10", "group": "F", "length_ang": 1.936, "bond_order": 0.58, "charge": -0.57, "hydrogen_bonds_accepted": 0, "angle_from_the_leaving_atom": 154}, {"atoms": "W6–O12", "group": "OH₂", "length_ang": 2.274, "bond_order": 0.26, "charge": -0.76, "hydrogen_bonds_accepted": 0, "angle_from_the_leaving_atom": 84}]}, {"point": "held point 1", "what": "No lower saddle was found for this part, in which W6–O5 breaks. In its place this is the structure relaxed with O5–W6 held apart, from which DFT falls to the bonded side when it's let go.", "force_left_on_that_bond_eV_per_ang": 0.03, "free_energy_at_25_C_kJ_per_mol": {"ωB97M-V": -42.1, "PBE0-D3(BJ)": -26.0, "r²SCAN-D4": -48.0, "LC-ωPBE-D3(BJ)": -38.7, "CCSD(T)": -24.6, "ωB97M-V in C-PCM": -92.9}, "energy_without_thermal_terms_by_ωB97M-V_kJ_per_mol": -129.6, "centre": "W6", "centre's_charge": 2.14, "centre's_neighbours": [{"atoms": "W6–O5", "group": "O(W), which leaves", "length_ang": 3.659, "bond_order": 0, "charge": -0.75, "hydrogen_bonds_accepted": 0}, {"atoms": "W6–O7", "group": "O", "length_ang": 1.733, "bond_order": 1.65, "charge": -0.74, "hydrogen_bonds_accepted": 0, "angle_from_the_leaving_atom": 173}, {"atoms": "W6–O8", "group": "OH", "length_ang": 1.94, "bond_order": 0.77, "charge": -0.85, "hydrogen_bonds_accepted": 0, "angle_from_the_leaving_atom": 77}, {"atoms": "W6–O9", "group": "O", "length_ang": 1.754, "bond_order": 1.56, "charge": -0.74, "hydrogen_bonds_accepted": 1, "angle_from_the_leaving_atom": 80}, {"atoms": "W6–F10", "group": "F", "length_ang": 1.997, "bond_order": 0.48, "charge": -0.64, "hydrogen_bonds_accepted": 0, "angle_from_the_leaving_atom": 70}, {"atoms": "W6–O12", "group": "OH", "length_ang": 1.974, "bond_order": 0.67, "charge": -0.82, "hydrogen_bonds_accepted": 1, "angle_from_the_leaving_atom": 70}]}, {"point": "the products' complex", "molecules": "WH₅O₅F + WHO₄⁻ + H₂O", "free_energy_at_25_C_kJ_per_mol": {"ωB97M-V": -49.2, "PBE0-D3(BJ)": -46.3, "r²SCAN-D4": -62.8, "LC-ωPBE-D3(BJ)": -46.6, "CCSD(T)": -36.7, "ωB97M-V in C-PCM": -94.9}, "energy_without_thermal_terms_by_ωB97M-V_kJ_per_mol": -133.8, "centre": "W6", "centre's_charge": 2.1, "centre's_neighbours": [{"atoms": "W6–O5", "group": "O(W), which leaves", "length_ang": 4.25, "bond_order": 0, "charge": -0.84, "hydrogen_bonds_accepted": 1}, {"atoms": "W6–O7", "group": "O", "length_ang": 1.735, "bond_order": 1.67, "charge": -0.71, "hydrogen_bonds_accepted": 0}, {"atoms": "W6–O8", "group": "O", "length_ang": 1.749, "bond_order": 1.54, "charge": -0.73, "hydrogen_bonds_accepted": 1}, {"atoms": "W6–O9", "group": "OH", "length_ang": 1.875, "bond_order": 0.93, "charge": -0.8, "hydrogen_bonds_accepted": 0}, {"atoms": "W6–F10", "group": "F", "length_ang": 1.944, "bond_order": 0.57, "charge": -0.58, "hydrogen_bonds_accepted": 0}, {"atoms": "W6–O12", "group": "OH₂", "length_ang": 2.307, "bond_order": 0.23, "charge": -0.75, "hydrogen_bonds_accepted": 0}, {"atoms": "W6–O13", "group": "OH₂", "length_ang": 2.335, "bond_order": 0.22, "charge": -0.73, "hydrogen_bonds_accepted": 0}]}], "barrier": {"at_25_C_kJ_per_mol": {"ωB97M-V": 33.2, "PBE0-D3(BJ)": 45.4, "r²SCAN-D4": 37.4, "LC-ωPBE-D3(BJ)": 33.4, "CCSD(T)": 47.7, "ωB97M-V in C-PCM": 26.4}, "range_over_the_methods_kJ_per_mol": 21.3, "that_range_as_percent_of_ωB97M-V's_barrier": 64, "by_ωB97M-V_it_runs": "from intermediate 1 to held point 1", "its_parts_by_ωB97M-V_kJ_per_mol": {"energy_in_a_vacuum": 70.7, "the_continuum": -30.9, "zero_point_energy": -8.1, "thermal_enthalpy": -0.6, "minus_T_times_entropy": 2.1}, "the_same_rise_by_the_structures'_B3LYP-D4_kJ_per_mol": 56.7}, "rates": [{"celsius": 25, "barrier_by_ωB97M-V_kJ_per_mol": 33.2, "log10_of_the_rate_per_second_with_1_mol_per_L_of_etchant": {"ωB97M-V": 7.0, "PBE0-D3(BJ)": 4.8, "r²SCAN-D4": 6.2, "LC-ωPBE-D3(BJ)": 6.9, "CCSD(T)": 4.4, "ωB97M-V in C-PCM": 8.2}}, {"celsius": 80, "barrier_by_ωB97M-V_kJ_per_mol": 33.5, "log10_of_the_rate_per_second_with_1_mol_per_L_of_etchant": {"ωB97M-V": 7.9, "PBE0-D3(BJ)": 6.1, "r²SCAN-D4": 7.3, "LC-ωPBE-D3(BJ)": 7.9, "CCSD(T)": 5.8, "ωB97M-V in C-PCM": 8.9}}], "another_path": {"mechanism": "binding first: the metal takes a new group, beside its waters or in place of one, and the bond breaks afterwards", "points": ["the reactants' complex", "saddle 1", "intermediate 1", {"point": "saddle 2", "what": "Between the two ends of its descents, H20 moves from O11 to O5.", "unstable_mode_per_cm": "711i", "that_mode_mostly_changes": ["O5–H20", "O11–H20"], "free_energy_at_25_C_kJ_per_mol": {"ωB97M-V": -36.9, "PBE0-D3(BJ)": -35.2, "r²SCAN-D4": -53.7, "LC-ωPBE-D3(BJ)": -36.1, "CCSD(T)": -27.7, "ωB97M-V in C-PCM": -68.6}, "energy_without_thermal_terms_by_ωB97M-V_kJ_per_mol": -119.7, "centre": "W6", "centre's_charge": 2.09, "centre's_neighbours": [{"atoms": "W6–O5", "group": "O(W), which leaves", "length_ang": 2.238, "bond_order": 0.28, "charge": -0.87, "hydrogen_bonds_accepted": 1}, {"atoms": "W6–O7", "group": "O", "length_ang": 1.735, "bond_order": 1.66, "charge": -0.73, "hydrogen_bonds_accepted": 0, "angle_from_the_leaving_atom": 89}, {"atoms": "W6–O8", "group": "O", "length_ang": 1.738, "bond_order": 1.66, "charge": -0.72, "hydrogen_bonds_accepted": 0, "angle_from_the_leaving_atom": 166}, {"atoms": "W6–O9", "group": "OH", "length_ang": 1.927, "bond_order": 0.79, "charge": -0.83, "hydrogen_bonds_accepted": 0, "angle_from_the_leaving_atom": 83}, {"atoms": "W6–F10", "group": "F", "length_ang": 1.946, "bond_order": 0.56, "charge": -0.58, "hydrogen_bonds_accepted": 0, "angle_from_the_leaving_atom": 78}, {"atoms": "W6–O13", "group": "OH₂", "length_ang": 2.347, "bond_order": 0.21, "charge": -0.75, "hydrogen_bonds_accepted": 0, "angle_from_the_leaving_atom": 81}], "other_changing_bonds": [{"atoms": "O5–H20", "length_ang": 1.219, "bond_order": 0.4}, {"atoms": "O11–H20", "length_ang": 1.197, "bond_order": 0.42}]}, {"point": "intermediate 2", "what": "an intermediate with the bond whole, and a new group other than water on the metal", "molecules": "W₂H₈O₁₀F⁻", "free_energy_at_25_C_kJ_per_mol": {"ωB97M-V": -65.1, "PBE0-D3(BJ)": -41.2, "r²SCAN-D4": -66.9, "LC-ωPBE-D3(BJ)": -60.9, "CCSD(T)": -51.1, "ωB97M-V in C-PCM": -123.7}, "energy_without_thermal_terms_by_ωB97M-V_kJ_per_mol": -154.2, "centre": "W6", "centre's_charge": 2.09, "centre's_neighbours": [{"atoms": "W6–O5", "group": "OH(W), which leaves", "length_ang": 2.175, "bond_order": 0.34, "charge": -0.88, "hydrogen_bonds_accepted": 0}, {"atoms": "W6–O7", "group": "O", "length_ang": 1.742, "bond_order": 1.62, "charge": -0.76, "hydrogen_bonds_accepted": 0, "angle_from_the_leaving_atom": 97}, {"atoms": "W6–O8", "group": "O", "length_ang": 1.746, "bond_order": 1.62, "charge": -0.75, "hydrogen_bonds_accepted": 0, "angle_from_the_leaving_atom": 159}, {"atoms": "W6–O9", "group": "OH", "length_ang": 1.912, "bond_order": 0.83, "charge": -0.83, "hydrogen_bonds_accepted": 0, "angle_from_the_leaving_atom": 83}, {"atoms": "W6–F10", "group": "F", "length_ang": 1.956, "bond_order": 0.55, "charge": -0.59, "hydrogen_bonds_accepted": 0, "angle_from_the_leaving_atom": 77}, {"atoms": "W6–O13", "group": "OH₂", "length_ang": 2.364, "bond_order": 0.2, "charge": -0.76, "hydrogen_bonds_accepted": 0, "angle_from_the_leaving_atom": 75}], "imaginary_modes_counted_as_real_per_cm": ["27i"]}, {"point": "saddle 3", "what": "Between the two ends of its descents, W6–O5 breaks.", "unstable_mode_per_cm": "59i", "that_mode_mostly_changes": ["O5–W6"], "free_energy_at_25_C_kJ_per_mol": {"ωB97M-V": -39.0, "PBE0-D3(BJ)": -19.5, "r²SCAN-D4": -43.2, "LC-ωPBE-D3(BJ)": -35.9, "CCSD(T)": -24.2, "ωB97M-V in C-PCM": -92.9}, "energy_without_thermal_terms_by_ωB97M-V_kJ_per_mol": -131.3, "centre": "W6", "centre's_charge": 2.12, "centre's_neighbours": [{"atoms": "W6–O5", "group": "OH(W), which leaves", "length_ang": 2.98, "bond_order": 0.05, "charge": -0.85, "hydrogen_bonds_accepted": 0}, {"atoms": "W6–O7", "group": "O", "length_ang": 1.732, "bond_order": 1.66, "charge": -0.73, "hydrogen_bonds_accepted": 0, "angle_from_the_leaving_atom": 173}, {"atoms": "W6–O8", "group": "OH", "length_ang": 1.961, "bond_order": 0.7, "charge": -0.81, "hydrogen_bonds_accepted": 1, "angle_from_the_leaving_atom": 86}, {"atoms": "W6–O9", "group": "O", "length_ang": 1.746, "bond_order": 1.61, "charge": -0.76, "hydrogen_bonds_accepted": 0, "angle_from_the_leaving_atom": 73}, {"atoms": "W6–F10", "group": "F", "length_ang": 1.946, "bond_order": 0.57, "charge": -0.58, "hydrogen_bonds_accepted": 0, "angle_from_the_leaving_atom": 75}, {"atoms": "W6–O12", "group": "OH", "length_ang": 2.038, "bond_order": 0.54, "charge": -0.88, "hydrogen_bonds_accepted": 1, "angle_from_the_leaving_atom": 70}]}, "the products' complex"], "barrier_at_25_C_kJ_per_mol": {"ωB97M-V": 38.4, "PBE0-D3(BJ)": 51.9, "r²SCAN-D4": 42.2, "LC-ωPBE-D3(BJ)": 36.3, "CCSD(T)": 48.1, "ωB97M-V in C-PCM": 50.7}}, "net_reaction": {"about": "That bond's reaction with the neutral reagent, between separate molecules in the continuum with no explicit water, each at 1 mol/L but for water, which is pure. Against eight measured equilibria, ωB97M-V's net reactions are 28 kJ/mol (109%) too favourable for the four in which HF replaces a borate's OH, and 6 (47%) off on average for the rest. Against the NBS tables (Wagman et al., J. Phys. Chem. Ref. Data 11, Suppl. 2, 1982), ωB97M-V in SMD hydrates a lone HF 14 kJ/mol (43%) too weakly, and a water 4 kJ/mol (16%) too strongly, which by itself makes the side with HF too high.", "smiles": "F + [O]=[W](=[O])([OH])[O][W](=[O])(=[O])[OH] >> [O]=[W](=[O])([OH])[F] + [O]=[W](=[O])([OH])[OH]", "free_energy_at_25_C_kJ_per_mol": {"ωB97M-V": -12.1, "PBE0-D3(BJ)": -7.8, "r²SCAN-D4": -14.9, "LC-ωPBE-D3(BJ)": -10.4, "CCSD(T)": 1.3, "ωB97M-V in C-PCM": -11.5}, "energy_without_thermal_terms_by_ωB97M-V_kJ_per_mol": -3.3}, "starts_in_the_search": 9994, "doubts": ["Some of these results are doubtful; see the notes after them."], "series": ["MO₂(OH)–OMO₂OH, in which what changes is the element M", "WO₂(OH)–OWO₂OH with each etchant"], "structures_ang": {"the separate cluster": ["O -0.228 2.588 -0.839", "W -0.956 1.049 -1.123", "O -0.570 0.574 -2.736", "O -2.811 1.260 -0.918", "O -0.239 -0.227 0.076", "W 1.154 -0.671 1.278", "O 2.332 -1.953 0.576", "O 2.083 0.738 1.639", "O 0.449 -1.233 2.748", "H -3.438 0.774 -1.482", "H 2.223 -2.899 0.780"], "the reactants' complex": ["O 1.126 -2.861 -0.676", "W 1.494 -1.440 0.587", "O 1.237 -2.268 2.092", "O 3.217 -1.433 0.379", "O 1.244 0.389 1.262", "W 0.006 1.599 1.968", "O -0.360 2.896 0.774", "O 0.632 2.324 3.438", "O -1.467 0.708 2.330", "F -1.877 2.755 -1.054", "O -0.828 -1.316 0.366", "O -1.275 0.241 -1.800", "O 1.348 -0.161 -1.373", "H -1.236 -0.833 1.116", "H -1.578 1.158 -1.605", "H -1.121 -0.816 -0.439", "H 0.210 -3.173 -0.728", "H -1.711 -0.029 -2.622", "H 1.738 -0.628 -2.130", "H 0.418 0.056 -1.645", "H -1.218 2.832 -0.243"], "saddle 1": ["O -3.321 0.710 -0.224", "W -1.727 0.697 -0.910", "O -1.982 0.268 -2.577", "O -1.530 2.617 -1.036", "O -1.173 -1.100 -0.294", "W -0.077 -2.522 0.129", "O -0.757 -3.953 -0.578", "O 1.496 -2.293 -0.578", "O 0.052 -2.883 1.981", "F 0.926 -0.510 1.961", "O -0.769 1.127 1.098", "O 0.506 0.841 -1.499", "O 2.459 0.750 0.285", "H 2.674 1.614 0.666", "H 0.463 -2.060 2.367", "H -0.385 2.013 1.181", "H -0.097 0.470 1.485", "H 0.762 0.178 -2.159", "H -0.732 2.934 -1.488", "H 1.975 0.257 1.002", "H 1.238 0.842 -0.810"], "intermediate 1": ["O -0.910 1.048 -2.748", "W -0.839 1.890 -1.192", "O 0.811 2.484 -0.935", "O -1.936 3.262 -1.242", "O -1.329 0.723 0.206", "W -1.325 -0.937 1.179", "O -2.547 -0.544 2.349", "O -2.143 -1.960 0.043", "O 0.204 0.269 2.420", "F -0.488 -2.326 2.237", "O 2.164 0.790 0.686", "O 0.589 -1.325 0.013", "O 0.212 -1.450 -2.617", "H 3.110 0.953 0.815", "H 1.016 0.546 1.914", "H 1.820 1.490 0.076", "H -0.219 -0.572 -2.763", "H 0.449 -1.397 -0.977", "H 1.307 -0.662 0.150", "H 0.521 -0.178 3.220", "H -0.468 -2.105 -2.834"], "held point 1": ["O -0.388 -3.432 -0.626", "W -0.261 -1.704 -0.794", "O 1.269 -1.380 0.326", "O -1.100 -1.602 -2.557", "O -1.521 -1.057 0.215", "W -0.209 1.733 2.187", "O 0.239 3.167 3.050", "O -0.631 0.393 3.525", "O 1.291 0.939 1.744", "F -2.203 1.832 2.128", "O 1.585 -2.000 -2.257", "O -0.497 2.291 0.316", "O 0.213 0.478 -1.477", "H 2.400 -1.555 -1.971", "H -0.040 1.179 -0.807", "H -1.532 0.427 3.883", "H 1.147 0.630 -1.688", "H 1.435 -1.727 -3.177", "H -1.387 2.628 0.124", "H -1.124 -0.720 -2.958", "H 1.313 -0.520 0.813"], "the products' complex": ["O -2.817 -0.508 -1.646", "W -1.369 -0.776 -2.636", "O -1.841 -0.935 -4.321", "O -0.479 -2.358 -2.091", "O -0.292 0.616 -2.432", "W 1.324 -0.771 1.245", "O 1.769 -1.810 2.562", "O 1.249 -1.851 -0.129", "O -0.489 -0.516 1.649", "F 3.095 -0.049 0.899", "O -2.325 0.987 0.565", "O 0.931 1.049 -0.116", "O 1.505 1.059 2.684", "H 0.178 -2.251 -1.346", "H -1.154 0.101 1.204", "H -1.963 1.830 0.251", "H -2.560 0.486 -0.259", "H 0.450 0.878 -0.978", "H 1.737 1.535 -0.348", "H 0.750 1.671 2.657", "H 2.299 1.612 2.583"], "saddle 2": ["O 0.374 2.621 -1.162", "W 0.033 1.789 0.367", "O 1.347 2.059 1.522", "O -1.471 2.411 1.039", "O -0.141 -0.058 -0.016", "W -1.135 -1.168 -1.685", "O -1.606 -2.405 -0.562", "O -1.699 -1.760 -3.219", "O -2.523 0.145 -1.434", "F 0.717 -1.729 -1.894", "O 0.800 -1.612 1.576", "O 1.699 0.056 3.359", "O -0.214 0.603 -2.920", "H 1.635 0.855 2.780", "H -2.653 0.530 -0.552", "H 0.090 -2.161 1.948", "H 0.574 0.361 -3.433", "H 1.168 -1.041 2.332", "H 2.642 -0.046 3.558", "H 0.322 -0.852 0.785", "H 0.041 1.403 -2.392"], "intermediate 2": ["O -0.935 2.931 -1.490", "W -0.099 1.537 -0.870", "O -1.428 1.071 0.522", "O 1.167 2.185 0.148", "O 0.516 -0.488 -0.407", "W 1.380 -1.573 1.268", "O 2.894 -1.957 0.495", "O 1.462 -2.399 2.803", "O 1.747 0.187 1.920", "F 0.342 -2.944 0.335", "O 0.856 1.168 -2.528", "O -1.652 0.161 -2.061", "O -0.832 -1.077 1.937", "H -2.570 0.225 -1.750", "H 1.670 0.969 1.325", "H 1.436 0.390 -2.514", "H -1.157 -0.259 1.464", "H -2.268 1.552 0.510", "H -1.681 0.329 -3.017", "H 0.052 -1.123 -0.974", "H -0.900 -0.887 2.885"], "saddle 3": ["O 2.219 2.476 0.614", "W 0.824 1.612 1.201", "O 1.541 0.834 2.840", "O -0.155 2.822 1.968", "O -0.137 1.449 -0.505", "W -0.890 -0.927 -2.139", "O -1.471 -2.186 -3.178", "O 0.261 -1.945 -0.921", "O 0.466 -0.177 -2.943", "F -2.166 0.454 -2.642", "O 1.884 -0.283 0.364", "O -2.017 -0.858 -0.443", "O -0.698 -0.035 1.644", "H 2.590 -0.063 -0.263", "H -1.219 -0.402 0.859", "H -0.198 -2.511 -0.280", "H -0.387 -0.784 2.174", "H 1.295 -0.941 -0.103", "H -1.072 1.698 -0.449", "H -2.821 -0.322 -0.523", "H 2.150 0.088 2.726"]}, "notes_on_the_results": {"doubts": ["The highest point of the climb is held point 1, and no saddle, so the barrier is only a rough one."]}, "run_times": ["search by a learned potential (OrbMol-v2) plus a model of solvation, 6 runs (10 to 21 atoms): 97 to 1,195 s each on 16 vCPUs (AMD EPYC, Intel Xeon).", "convergence of saddles, with the descents to their ends, by B3LYP-D4 in C-PCM water, in PySCF, 11 runs (21 atoms): 118 to 1,814 s each on 8 vCPUs (AMD EPYC, Intel Xeon).", "relaxation of the lowest candidates by B3LYP-D4 in C-PCM water, in PySCF, 10 runs (11 to 21 atoms): 92 to 713 s each on 8 vCPUs (AMD EPYC, Intel Xeon).", "vibrations by B3LYP-D4 in C-PCM water, in PySCF, 12 runs (11 to 21 atoms): 156 to 1,235 s each on 16 vCPUs (AMD EPYC, Intel Xeon).", "def2-TZVPD single points in PySCF, in four functionals in SMD water, and in ωB97M-V also in C-PCM and a vacuum, 23 runs (2 to 21 atoms): 11 to 1,928 s each on 4 vCPUs (AMD EPYC, Intel Xeon).", "relaxation of the lowest candidates by B3LYP-D4 in C-PCM water, in PySCF, 4 runs (2 to 10 atoms): 12 to 149 s each on 4 vCPUs (AMD EPYC, Intel Xeon).", "vibrations by B3LYP-D4 in C-PCM water, in PySCF, 4 runs (2 to 10 atoms): 7 to 75 s each on 4 vCPUs (AMD EPYC, Intel Xeon).", "search by a learned potential (OrbMol-v2) plus a model of solvation, 3 runs (2 to 7 atoms): 11 to 144 s each on 4 vCPUs (AMD EPYC)."]}